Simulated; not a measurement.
{"formula": "SrCr6Ge6", "space_group": "Amm2", "property": "magnetic ground state among collinear orders", "method": {"name": "r²SCAN", "program": "dft", "known_error": "On metals of V to Ni other than oxides and halides in our tests, it told rightly whether a magnet has a net moment or is an antiferromagnet in 82 of 96, made strong magnets' net moments 14% too large on average, and gave moments to 13 of 22 that have no magnetic order. Its competing phases and elements may have used any of our builds. Put on one zero, their energies agreed within 0.13 meV per atom in nine of ten, but about one magnetic run in fifty ended in another state."}, "notes": ["The moments are spins alone, and a site's is that within a sphere whose radius is about 0.4 of its atom's shortest bond.", "A label such as Cr1 counts that element's sites, in the structure's order.", "r²SCAN puts the magnetic metals Cr, Fe and Co too low in energy beside many of their compounds, so one that has been made can seem unstable, most of all where that element is among its competing phases.", "Plain r²SCAN's moments in the antiferromagnetic metals that we tested were about right where the measured ones are large, but 1 to 2 μB too high where those are about 2 μB or less. Plain r²SCAN also gives moments, small or large, to many metals that have no magnetic order.", "r²SCAN's large moments on Cr made several metals' volumes over 5% too large in our tests."], "caution": "Some of these results are doubtful; see the notes after them.", "values": {"magnetic_order": "antiferromagnetic", "kind_of_order_is_decided_in_this_method": true, "net_moment_μB_per_formula_unit": 0.0, "site_moments_μB": {"Cr1": [3.08, -3.08], "Cr2": [2.96, -2.96], "Ge2": [0.06, -0.06], "Ge3": [0.05, -0.05], "Ge1": [0.06, -0.06]}, "list_of_orders": [{"order": "the ground state's order (spins opposed in 2/3 of the Cr–Cr pairs at 2.74 Å, none at 4.10 Å and 1/3 at 4.74 Å)", "energy_meV_per_magnetic_atom": -249}, {"order": "spins opposed in 2/3 of the Cr–Cr pairs at 2.74 Å, none at 4.10 Å and 2/3 at 4.74 Å", "energy_meV_per_magnetic_atom": -225}, {"order": "spins opposed in 2/3 of the Cr–Cr pairs at 2.74 Å, all at 4.10 Å and 1/3 at 4.74 Å", "energy_meV_per_magnetic_atom": -176}, {"order": "spins opposed in 2/3 of the Cr–Cr pairs at 2.74 Å, all at 4.10 Å and 2/3 at 4.74 Å", "energy_meV_per_magnetic_atom": -147}, {"order": "parallel spins", "energy_meV_per_magnetic_atom": 0}]}, "structure": {"cell": {"a": 8.341, "b": 9.605, "c": 5.396}, "sites": [["Sr", "2a", 0, 0, 0], ["Cr", "4c", 0.2567, 0, 0.4819], ["Cr", "8f", 0.253, 0.2437, 0.2618], ["Ge", "4c", 0.351, 0, 0.982], ["Ge", "4d", 0, 0.1653, 0.5054], ["Ge", "4e", 0.5, 0.169, 0.5153]], "relaxed_in": "r²SCAN", "starting_structure": "a guess, made by putting other elements into a structure that a learned potential had relaxed, and scaling its cell"}, "ground_state": {"method": "r²SCAN", "program": "dft", "energy_above_hull_meV_per_atom": 40}, "notes_on_the_results": {"notes": ["By their coarse meshes of k-points, the list's energies can be several meV off.", "The crystal's relaxation began in space group P6/mmm with 13 atoms in the primitive cell, and didn't keep that symmetry.", "Spins are opposed in all of the Cr1–Cr2 pairs at 2.62 Å and in all of the Cr2–Cr2 pairs at 2.70 Å. The spins form (001) layers 1.2 to 1.5 Å apart, two up and two down. In the usual hexagonal axes of the undistorted crystal, they are (110) layers.", "This is the lowest state found from 28 collinear starts. The list's distances and energies, per Cr, are from rougher runs with fewer k-points, on one structure close to the final one. With the two compared states relaxed and with the full k-points, this state lies 255 meV per Cr below parallel spins. The list leaves out further states, from −3.4 up.", "By our own fit to the orders' energies, the Cr–Cr pairs at 2.74 Å favour opposed spins, yet this order has 1/3 of them parallel. So a non-collinear order, which this search leaves out, is likely to be lower."]}}